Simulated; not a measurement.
{"formula": "W3Mo5", "space_group": "Amm2", "property": "electric field gradients and quadrupole couplings", "method": {"name": "r²SCAN", "program": "dft", "known_error": "In our tests on 74 crystals, 83 quadrupole couplings of various elements lay typically 10% from the measured ones, and within 25% four times in five, though small ones can be far off."}, "notes": ["Spin–orbit coupling is left out, which can move the gradients at and beside W. In our tests it moved some heavy elements' by next to nothing, and Bi's in Bi₂Se₃ by over half."], "caution": "Some of these results are doubtful; see the notes after them.", "structure": {"cell": {"a": 6.313, "b": 8.932, "c": 8.933}, "sites": [["W", "2a", 0, 0, 0], ["W", "2b", 0.5, 0, 0.4992], ["W", "4c", 0.2504, 0, 0.7497], ["W", "4d", 0, 0.2494, 0.2498], ["Mo", "2a", 0, 0, 0.4995], ["Mo", "2b", 0.5, 0, 0.0001], ["Mo", "4c", 0.2503, 0, 0.2497], ["Mo", "4e", 0.5, 0.2499, 0.2498], ["Mo", "8f", 0.2503, 0.25, 0.4997]], "relaxed_in": "r²SCAN", "starting_structure": "a calculated one from the Alexandria database"}, "values": {"sites": null}, "ground_state": {"method": "r²SCAN", "program": "dft", "energy_above_hull_meV_per_atom": 5, "magnetic_order": "none"}, "notes_on_the_results": {"notes": ["The gradients are for atoms at rest. Vzz is the tensor's principal value of largest size, in 10²¹ V/m², and η its asymmetry. C_Q is the size of eQVzz/h, for ⁹⁵Mo, which has spin 5/2 and Q = −22 mb (Stone, IAEA, INDC(NDS)-0833, 2021). A site's number counts its element's sites in the structure's order. None is given as a value, since a gradient at Mo didn't settle.", "At Mo1, Vzz = +0.94 along b and η = 0.03, so ⁹⁵Mo has C_Q = 0.499 MHz and its highest NQR line at 0.150 MHz. A coarser mesh of k-points changes it by 11%.", "At Mo2, Vzz = −0.84 along c and η = 0.36, so ⁹⁵Mo has C_Q = 0.446 MHz and its highest NQR line at 0.131 MHz. A coarser mesh of k-points changes it by 10%.", "At Mo3, Vzz = −1.21 at 20° to its shortest bond (to W) and η = 0.55, so ⁹⁵Mo has C_Q = 0.646 MHz and its highest NQR line at 0.184 MHz. A coarser mesh of k-points changes it by 10%.", "The gradient at Mo4 didn't settle, since its Vzz of about −0.87 changes by 0.26 on a coarser mesh of k-points.", "At Mo5, Vzz = ±1.17 and η = 0.98, so ⁹⁵Mo has C_Q = 0.624 MHz and its highest NQR line at 0.166 MHz. A coarser mesh of k-points changes it by 22%.", "By Löwdin's projections, Mo1's d orbitals hold 5.24 electrons, and dxy + dx²−y² − (dxz + dyz)/2 − dz² is +0.02, with z along the axis of Vzz; Mo3's d orbitals hold 5.28 electrons, and dxy + dx²−y² − (dxz + dyz)/2 − dz² is −0.02, with z along the axis of Vzz; Mo5's d orbitals hold 5.27 electrons, and dxy + dx²−y² − (dxz + dyz)/2 − dz² is +0.03, with z along the axis of Vzz. These counts move charge from anions to cations, so they compare only between sites with like neighbours, and to about 0.03 electron. A positive imbalance makes Vzz more positive, but uneven p orbitals, which aren't counted, often outweigh it.", "Vzz at other sites: W1 +2.09, W2 −2.37, W3 +2.73, W4 +2.17. Vzz at W1 is unsure, since it changes much with the k-points.", "At another element's site that isn't called unsure, a coarser mesh of k-points may change the gradient by up to a quarter, or by 0.04 × 10²¹ V/m² where it is small."]}, "run_times": {"this_property": ["r²SCAN single point with electric field gradients, 2 runs (16 atoms): 35 s (360 k-points) and 45 s (700 k-points) on 16 vCPUs (Intel Xeon).", "r²SCAN single point (16 atoms, 360 k-points): 41 s on 16 vCPUs (Intel Xeon).", "Together these used 32 vCPU-minutes."]}}